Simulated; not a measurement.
{"material": "amorphous SiO₂/largely crystalline HfO₂ with an oxide layer of 50% La and 50% Li", "family": "dipole layers between amorphous silica and largely crystalline hafnia", "design": {"dopant": "La", "codopant": "Li", "share": 50}, "added_cations_1e14_per_cm2": {"La": 3.63, "Li": 3.63}, "method": "Learned potentials made this structure. NEP89 quenched the two films, and PET-MAD relaxed them, and then, with every mass set to 25 u, melted the middle of the stack at 5000 K, held it at 3200 K for 4.5 ps, cooled it to 1400 K in 9 ps and then to 100 K, and relaxed it. r²SCAN at 500 eV (PAW, Γ point, dipole correction) then relaxed it for up to 12 steps, towards 0.12 eV/Å. Atoms tagged 0 stayed where the potentials put them, and those tagged 2 moved as one body. The undoped stacks' and crystalline oxides' values were calculated beforehand in the DFT code, with the same PAW files. A threshold shift is the vacuum step of a blank, which is the same stack with a layer of HfO₂, less this stack's.", "check_against_measurements": "This method missed its check: for six elements, differences between mean shifts were 0.32 V off, where 0.25 was allowed and predicting no change gives 0.44. That supports a large change's direction, and not its size. The other quantities are unchecked. No measured shift was compared for Li.", "limits": "There is no silicon channel, gate metal or fixed charge, and the layer was put at the interface by hand. The potentials have no explicit long-range electrostatics. PET-MAD's energies favour large dipoles more than r²SCAN's do, so it probably exaggerates differences between layers. The slab's free faces can set its gap. The melt's height is fixed by an assumed volume for each oxide, which the added thickness mostly repeats.", "note": "This is one small glass. Its step scatters from glass to glass by 0.6 to 1.2 V, depending on the layer, so only the mean of many is a prediction. A state's shares are as the DFT code divides it among the atoms, and another division would give other shares.", "zero_of_the_shifts": "The blank only adds HfO₂ to HfO₂, which should shift nothing, yet its vacuum step lies 0.26 ± 0.05 V from that of the stack with no layer, for an unknown cause. So the zero of these shifts is unsure by about that much, and those from the blank were mostly more negative than the measured ones.", "threshold_shift_of_all_cells_V": {"mean": -0.989, "standard_error": 0.079, "cells": 128, "mean_from_the_stack_with_no_layer": -0.724}, "r2SCAN": {"vacuum_step_hafnia_less_silica_eV": -0.876, "slab_gap_eV": 4.353, "highest_filled_state_shares": {"O": 0.92, "Si": 0.0, "Hf": 0.03, "Li": 0.01, "La": 0.04}, "lowest_empty_state_shares": {"O": 0.4, "Si": 0.0, "Hf": 0.6, "Li": 0.0, "La": 0.0}, "threshold_shift_V": -0.092, "largest_force_left_eV_per_angstrom": 0.081, "dopants": {"La": {"effective_coordination_number": 4.85, "oxygen_bond_angstrom": 2.38, "share_of_its_oxygens_on_Si": 0.68, "share_of_its_oxygens_on_Hf": 0.47}, "Li": {"effective_coordination_number": 3.22, "oxygen_bond_angstrom": 1.97, "share_of_its_oxygens_on_Si": 0.71, "share_of_its_oxygens_on_Hf": 0.29}}, "Si_O_Si_bridges": 39, "oxygens_on_one_Si": 18, "O_O_bonds": 0}, "structure_from_the_learned_potentials": {"cell_angstrom": [10.5, 10.5, 29.0], "elements": "O O O Si O O Si O O Si Si Si O O Si Si O Si O Si O Si Si Si O O Si O Si O O O Si Si O O Si O O Si O O Si O O O O O O O O O O Si O Si Si O O Si O O O O O O O O Si O O O O Hf Hf O O O O O O O O Hf Hf O O Hf O O O Hf O O O O Hf Hf O O O O Hf O Hf O O O Hf O Hf Hf O O O O O Hf Hf Hf O O O Hf Hf O O Hf O Hf O O O Hf O Hf O O O O Hf O Hf O Li O O La La O Li O La La O Li O Li O O", "tags": "0110111100111100010000100000110111010111101111010000110011100111100010102121122122212112121111111122221112222122121112211221221112222211211222111111111111111111", "positions_angstrom": [[9.99, 1.163, 5.602], [6.842, 1.452, 10.981], [1.456, 10.206, 13.46], [6.334, 0.602, 7.392], [10.007, 8.205, 9.591], [4.842, 5.942, 19.126], [9.352, 3.923, 11.605], [10.353, 9.672, 11.615], [8.33, 4.993, 8.095], [7.31, 4.896, 9.359], [0.017, 1.842, 9.548], [5.352, 7.117, 9.889], [7.869, 9.464, 10.855], [10.388, 3.107, 10.622], [10.016, 8.405, 7.983], [2.273, 7.023, 7.212], [2.165, 5.665, 6.314], [6.611, 7.762, 15.572], [5.89, 4.426, 8.678], [10.462, 2.546, 6.391], [2.137, 4.033, 8.383], [7.879, 7.685, 6.169], [6.225, 2.359, 14.845], [8.198, 4.75, 6.478], [9.816, 9.944, 7.482], [5.176, 10.099, 6.84], [4.969, 8.501, 7.062], [7.59, 0.715, 6.374], [5.584, 1.562, 12.019], [6.847, 6.436, 9.784], [8.616, 7.689, 7.606], [6.281, 1.452, 13.506], [10.052, 6.65, 12.874], [9.284, 8.694, 10.954], [2.608, 6.528, 8.737], [8.016, 4.232, 10.64], [9.007, 10.452, 6.157], [9.679, 6.332, 14.454], [4.376, 5.783, 10.032], [7.709, 0.427, 10.133], [0.55, 8.258, 15.757], [3.49, 7.952, 6.618], [9.683, 7.356, 15.819], [8.898, 7.524, 12.053], [9.16, 0.993, 9.82], [1.834, 5.959, 15.9], [8.546, 9.016, 5.405], [10.166, 5.318, 11.985], [6.987, 0.029, 8.757], [0.841, 7.789, 7.261], [8.214, 6.169, 5.635], [1.482, 3.083, 6.03], [5.264, 7.98, 11.228], [2.013, 7.58, 16.184], [6.249, 7.796, 6.324], [5.566, 3.624, 7.279], [2.862, 5.138, 9.529], [6.245, 6.333, 16.29], [1.392, 1.152, 9.942], [2.477, 4.132, 6.799], [10.492, 2.224, 7.974], [7.4, 7.474, 18.274], [2.539, 8.939, 11.454], [0.861, 7.596, 12.873], [5.582, 1.522, 16.124], [5.664, 2.043, 7.592], [4.088, 3.887, 6.651], [4.992, 8.235, 8.651], [1.207, 9.123, 12.3], [6.736, 4.058, 6.231], [2.526, 4.455, 10.919], [9.41, 3.754, 6.048], [3.635, 0.376, 21.581], [9.215, 0.325, 19.517], [2.223, 5.633, 22.066], [1.879, 2.804, 13.903], [2.415, 9.134, 20.048], [8.844, 2.134, 23.546], [8.846, 9.13, 23.547], [2.401, 5.621, 19.91], [1.108, 0.383, 21.781], [6.359, 3.884, 21.781], [0.786, 9.134, 23.593], [1.098, 5.513, 18.047], [10.139, 0.382, 23.173], [2.889, 1.879, 16.332], [10.255, 5.656, 19.601], [2.224, 9.133, 22.066], [5.346, 0.649, 18.416], [8.844, 5.634, 23.548], [0.093, 1.643, 15.88], [9.236, 3.757, 19.392], [7.712, 2.181, 19.81], [2.807, 10.277, 17.713], [7.697, 5.535, 19.91], [5.869, 9.035, 16.425], [3.441, 7.453, 19.483], [6.832, 2.145, 17.761], [8.887, 7.377, 21.588], [3.594, 9.13, 23.539], [8.887, 0.378, 21.59], [0.785, 2.134, 23.594], [1.692, 1.128, 14.897], [2.943, 2.14, 19.805], [6.564, 5.536, 18.163], [6.36, 0.385, 21.78], [3.634, 3.88, 21.583], [1.106, 3.883, 21.778], [4.887, 7.383, 23.168], [2.693, 4.243, 17.803], [7.475, 9.134, 22.074], [2.222, 2.134, 22.066], [7.7, 9.247, 20.041], [6.033, 2.133, 23.594], [2.185, 7.409, 17.845], [4.746, 2.909, 11.796], [5.393, 3.705, 14.639], [4.887, 0.382, 23.166], [10.139, 3.882, 23.172], [4.205, 0.02, 16.363], [10.3, 1.973, 19.368], [1.109, 7.382, 21.78], [6.36, 7.384, 21.783], [3.782, 4.0, 19.408], [4.887, 3.882, 23.167], [6.034, 5.632, 23.595], [3.232, 8.401, 15.558], [6.57, 9.348, 18.387], [4.866, 8.855, 19.311], [7.474, 2.134, 22.073], [3.592, 2.131, 23.536], [3.594, 5.634, 23.538], [0.787, 5.632, 23.592], [10.139, 7.382, 23.172], [3.718, 0.31, 14.515], [9.075, 7.355, 19.431], [3.636, 7.378, 21.581], [5.42, 3.596, 18.266], [10.074, 9.05, 19.166], [8.884, 3.881, 21.59], [7.474, 5.634, 22.075], [6.034, 9.135, 23.594], [3.592, 0.217, 19.444], [0.034, 3.901, 17.654], [6.919, 7.872, 12.272], [7.94, 0.362, 17.904], [4.535, 0.355, 11.74], [2.457, 2.213, 11.624], [4.127, 8.928, 13.26], [9.031, 3.265, 13.011], [4.443, 4.659, 11.567], [7.923, 3.95, 17.825], [3.378, 3.983, 15.566], [9.614, 3.552, 15.285], [6.157, 7.89, 14.036], [4.029, 9.492, 10.422], [8.247, 8.093, 15.684], [1.016, 2.184, 17.713], [7.61, 2.563, 15.694], [9.813, 6.578, 17.245]]}, "structure_after_r2SCAN": {"cell_angstrom": [10.5, 10.5, 29.0], "elements": "O O O Si O O Si O O Si Si Si O O Si Si O Si O Si O Si Si Si O O Si O Si O O O Si Si O O Si O O Si O O Si O O O O O O O O O O Si O Si Si O O Si O O O O O O O O Si O O O O Hf Hf O O O O O O O O Hf Hf O O Hf O O O Hf O O O O Hf Hf O O O O Hf O Hf O O O Hf O Hf Hf O O O O O Hf Hf Hf O O O Hf Hf O O Hf O Hf O O O Hf O Hf O O O O Hf O Hf O Li O O La La O Li O La La O Li O Li O O", "tags": "0110111100111100010000100000110111010111101111010000110011100111100010102121122122212112121111111122221112222122121112211221221112222211211222111111111111111111", "positions_angstrom": [[9.99, 1.163, 5.602], [6.879, 1.499, 10.918], [1.579, 10.173, 13.388], [6.334, 0.602, 7.392], [10.018, 8.222, 9.59], [4.969, 5.977, 18.998], [9.363, 3.914, 11.571], [10.366, 9.679, 11.632], [8.33, 4.993, 8.095], [7.31, 4.896, 9.359], [0.028, 1.836, 9.537], [5.354, 7.108, 9.876], [7.883, 9.478, 10.859], [10.391, 3.113, 10.578], [10.016, 8.405, 7.983], [2.273, 7.023, 7.212], [2.165, 5.665, 6.314], [6.715, 7.81, 15.469], [5.89, 4.426, 8.678], [10.462, 2.546, 6.391], [2.137, 4.033, 8.383], [7.879, 7.685, 6.169], [6.282, 2.416, 14.728], [8.198, 4.75, 6.478], [9.816, 9.944, 7.482], [5.176, 10.099, 6.84], [4.969, 8.501, 7.062], [7.59, 0.715, 6.374], [5.611, 1.578, 11.937], [6.851, 6.436, 9.773], [8.616, 7.689, 7.606], [6.31, 1.467, 13.417], [10.089, 6.646, 12.828], [9.299, 8.708, 10.956], [2.608, 6.528, 8.737], [8.02, 4.241, 10.636], [9.007, 10.452, 6.157], [9.751, 6.341, 14.415], [4.374, 5.781, 10.019], [7.731, 0.429, 10.116], [0.65, 8.3, 15.658], [3.49, 7.952, 6.618], [9.775, 7.409, 15.741], [8.922, 7.515, 12.029], [9.189, 0.967, 9.801], [1.913, 5.988, 15.764], [8.546, 9.016, 5.405], [10.178, 5.297, 11.97], [6.987, 0.029, 8.757], [0.841, 7.789, 7.261], [8.214, 6.169, 5.635], [1.482, 3.083, 6.03], [5.282, 7.976, 11.206], [2.112, 7.603, 16.062], [6.249, 7.796, 6.324], [5.566, 3.624, 7.279], [2.854, 5.138, 9.53], [6.382, 6.374, 16.182], [1.403, 1.142, 9.925], [2.477, 4.132, 6.799], [10.492, 2.224, 7.974], [7.514, 7.513, 18.17], [2.56, 8.934, 11.343], [0.908, 7.576, 12.788], [5.637, 1.606, 16.02], [5.664, 2.043, 7.592], [4.088, 3.887, 6.651], [4.992, 8.235, 8.651], [1.255, 9.109, 12.228], [6.736, 4.058, 6.231], [2.523, 4.456, 10.923], [9.41, 3.754, 6.048], [3.79, 0.41, 21.448], [9.342, 0.363, 19.374], [2.377, 5.667, 21.933], [1.795, 2.764, 13.878], [2.548, 9.163, 19.92], [8.998, 2.168, 23.413], [9.0, 9.164, 23.414], [2.531, 5.662, 19.784], [1.262, 0.417, 21.648], [6.513, 3.918, 21.648], [0.94, 9.168, 23.46], [1.224, 5.552, 17.95], [10.294, 0.416, 23.04], [2.913, 1.895, 16.257], [10.388, 5.687, 19.495], [2.378, 9.167, 21.934], [5.455, 0.686, 18.294], [8.999, 5.668, 23.415], [0.128, 1.58, 15.856], [9.357, 3.8, 19.265], [7.843, 2.22, 19.688], [2.927, 10.281, 17.593], [7.836, 5.565, 19.778], [5.976, 9.071, 16.326], [3.576, 7.492, 19.352], [6.943, 2.182, 17.632], [9.041, 7.411, 21.456], [3.748, 9.165, 23.406], [9.042, 0.412, 21.457], [0.939, 2.168, 23.461], [1.721, 1.076, 14.875], [3.06, 2.181, 19.683], [6.693, 5.568, 18.044], [6.514, 0.419, 21.648], [3.788, 3.914, 21.45], [1.26, 3.917, 21.645], [5.041, 7.417, 23.035], [2.828, 4.293, 17.681], [7.63, 9.168, 21.941], [2.376, 2.168, 21.933], [7.844, 9.291, 19.91], [6.187, 2.167, 23.462], [2.314, 7.432, 17.714], [4.749, 2.912, 11.723], [5.438, 3.753, 14.496], [5.041, 0.416, 23.034], [10.294, 3.916, 23.039], [4.321, 0.056, 16.252], [10.421, 2.013, 19.245], [1.263, 7.416, 21.647], [6.514, 7.418, 21.65], [3.911, 4.045, 19.278], [5.041, 3.917, 23.034], [6.188, 5.666, 23.462], [3.33, 8.418, 15.429], [6.686, 9.385, 18.277], [4.995, 8.895, 19.209], [7.628, 2.168, 21.94], [3.746, 2.165, 23.404], [3.748, 5.668, 23.405], [0.941, 5.666, 23.46], [10.293, 7.416, 23.039], [3.794, 0.379, 14.426], [9.207, 7.402, 19.298], [3.79, 7.413, 21.449], [5.556, 3.625, 18.18], [10.211, 9.092, 19.04], [9.038, 3.915, 21.457], [7.629, 5.668, 21.942], [6.188, 9.169, 23.461], [3.707, 0.257, 19.314], [0.17, 3.947, 17.526], [6.942, 7.839, 12.218], [8.043, 0.404, 17.779], [4.574, 0.367, 11.63], [2.483, 2.171, 11.6], [4.171, 8.963, 13.167], [9.036, 3.216, 12.951], [4.431, 4.654, 11.552], [8.055, 3.985, 17.689], [3.402, 3.973, 15.427], [9.735, 3.518, 15.173], [6.229, 7.932, 13.947], [4.04, 9.5, 10.326], [8.349, 8.158, 15.581], [1.124, 2.216, 17.624], [7.673, 2.616, 15.562], [9.919, 6.651, 17.175]]}, "run_times": ["melt and quench of 2 cells with the learned potential PET-MAD, 64 runs (160 atoms): 3,018 to 5,734 s each on 4 vCPUs (AMD EPYC, Intel Xeon).", "r²SCAN relaxation, 128 runs (160 atoms): 147 to 932 s each on 16 vCPUs (AMD EPYC, Intel Xeon).", "HSE06 single point, 4 runs (160 atoms): 391 to 880 s each on 16 vCPUs (AMD EPYC, Intel Xeon)."]}